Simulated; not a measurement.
{"guest": "N", "face": "Cu(100)", "about": "N in place of Cu, from the face inwards. That bears on whether it gathers at the face of a growing film of Cu, or is buried in it.", "method": "Plane-wave PAW DFT in VASP 6.6.1, with its usual datasets at 450 eV. rev-vdW-DF2 made the structures, from the proposals of the learned potential PET-MAD. RPBE, BEEF-vdW and r²SCAN+rVV10 are single points on those, with all lengths scaled to each one's own lattice. The face is an ideal one, in a small cell with no other defect, and energies are electronic unless they say otherwise. The slab is Cu63, 10.8 Å thick with its lowest 18 atoms held, in a cell of 0.59 nm² by 24.3 Å. Its k-mesh is 3×3 for structures and 7×7 for energies, which are extrapolated from a Gaussian smearing of 0.2 eV, and have a dipole correction. The slab's runs have no spin, and each state was tested for a magnet from one start in rev-vdW-DF2. Against rev-vdW-DF2's, lengths are +2.0% in RPBE, +1.6% in BEEF-vdW, -1.0% in r²SCAN+rVV10. The guest is counted from NH3 less 3/2 H2, in the gas, and the atom that it replaces from solid Cu.", "search": "One Cu atom was replaced in each of 4 of its planes. At each site, PET-MAD relaxed 32 starts up to 1.5 Å off the site, and DFT the lowest one or two that stayed within 2.4 Å of it and left the other atoms on theirs. Any structure in which whole planes of the film had slid was set aside, even if lower, since these values are for the unfaulted film. The guest may be lower between the atoms, on top of the face, or where a neighbour has filled the site, none of which is sought here, and nor is any barrier.", "known_errors": ["Our check against measurements, mostly quoted ones, had only lone atoms in pure metals, with no halogen and only two on a lattice site. It added the interstitials' zero-point energies. For the deepest H's energy against the enthalpy of solution in the bulk, in 14 cases (H), rev-vdW-DF2 was off by a mean 0.11 eV (24% of their mean size), and by 21% in the changes between them, which met our mark. The first figure is 42% in RPBE, 52% in BEEF-vdW and 23% in r²SCAN+rVV10. For the face's state against the deepest, beside the enthalpy of segregation, in 15 cases (C, S, Si and H), rev-vdW-DF2 was off by a mean 0.29 eV (23% of their mean size), and by 56% in the changes between them, which missed our mark. The first figure is 25% in RPBE, 25% in BEEF-vdW and 30% in r²SCAN+rVV10. Those on a lattice site were off by 0.70 eV (50%) and 0.75 eV (79%), against measurements that we had marked beforehand as weak.", "In random samples, the differences between a case's states and tops moved by a mean 0.01 eV (1% of their mean size) and at most 0.10 eV, in 174 cases, with two more k-points each way in rev-vdW-DF2. Lone atoms' formation energies then moved by a mean 0.01 eV (1% of their mean size) and at most 0.14 eV, in 171 cases. The Bader charges' grid wasn't tested.", "Our DFT code, a second code with its own datasets, differed on the energies between states and tops by a mean 0.02 eV (1% of their mean size) and at most 0.14 eV, in 122 cases, and in r²SCAN+rVV10 by a mean 0.02 eV (1% of their mean size) and at most 0.15 eV, in 122 cases. It didn't repeat the formation energies.", "On lattice sites, a larger slab moved those differences in rev-vdW-DF2 by a mean 0.11 eV (13% of their mean size) and at most 0.53 eV, in 18 cases, and the formation energies by a mean 0.09 eV (5% of their mean size) and at most 0.59 eV, in 20 cases.", "Between the atoms, a larger slab moved those differences in rev-vdW-DF2 by a mean 0.08 eV (4% of their mean size) and at most 0.37 eV, in 9 cases, and the formation energies by a mean 0.05 eV (4% of their mean size) and at most 0.20 eV, in 9 cases.", "With three times the starts, on the same potential, 1 of 119 states and 1 of 15 tops were new or over 0.05 eV lower."], "sites": [{"site_under_the_outermost_atoms_Å": 0.0, "the_guest_lies": "beside or over the vacancy, rather than in it", "formation_energy_eV": {"rev-vdW-DF2": 2.12, "RPBE": 2.48, "BEEF-vdW": 2.33, "r²SCAN+rVV10": 2.21, "range": "0.36 eV, 16% of their mean size", "signs": "agree"}, "energy_over_that_at_5.4_Å_eV": {"rev-vdW-DF2": -1.34, "RPBE": -1.29, "BEEF-vdW": -1.24, "r²SCAN+rVV10": -1.5, "range": "0.26 eV, 19% of their mean size", "signs": "agree"}, "in_rev-vdW-DF2": {"move_off_the_site_Å": 1.93, "height_over_the_clean_face's_outermost_atoms_Å": 0.34, "nearest_neighbours_Å": {"Cu": [1.86, 1.86, 1.87, 2.03]}, "bader_charge_e": -0.97, "largest_move_of_a_film_atom_Å": 0.18, "it_and_its_neighbours_Å": "N 0.00 0.00 0.34; Cu 1.20 -1.39 0.11; Cu -1.39 1.21 0.11; Cu 1.31 1.31 0.11; Cu -0.11 -0.11 -1.68"}}, {"site_under_the_outermost_atoms_Å": 1.8, "the_guest_lies": "beside or over the vacancy, rather than in it", "formation_energy_eV": {"rev-vdW-DF2": 2.09, "RPBE": 2.41, "BEEF-vdW": 2.33, "r²SCAN+rVV10": 2.11, "range": "0.32 eV, 14% of their mean size", "signs": "agree"}, "energy_over_that_at_5.4_Å_eV": {"rev-vdW-DF2": -1.37, "RPBE": -1.35, "BEEF-vdW": -1.24, "r²SCAN+rVV10": -1.6, "range": "0.36 eV, 26% of their mean size", "signs": "agree"}, "in_rev-vdW-DF2": {"move_off_the_site_Å": 2.33, "height_over_the_clean_face's_outermost_atoms_Å": 0.57, "nearest_neighbours_Å": {"Cu": [1.89, 1.89, 1.89, 1.89]}, "bader_charge_e": -0.99, "largest_move_of_a_film_atom_Å": 0.04, "it_and_its_neighbours_Å": "N 0.00 0.00 0.57; Cu 1.28 1.28 0.01; Cu -1.28 1.28 0.01; Cu 1.28 -1.28 0.01; Cu -1.28 -1.28 0.01"}}, {"site_under_the_outermost_atoms_Å": 3.6, "the_guest_lies": "beside or over the vacancy, rather than in it", "formation_energy_eV": {"rev-vdW-DF2": 3.46, "RPBE": 3.78, "BEEF-vdW": 3.58, "r²SCAN+rVV10": 3.7, "range": "0.32 eV, 9% of their mean size", "signs": "agree"}, "energy_over_that_at_5.4_Å_eV": {"rev-vdW-DF2": -0.01, "RPBE": 0.01, "BEEF-vdW": 0.0, "r²SCAN+rVV10": -0.01, "range": "0.02 eV, of values near zero", "signs": "too near zero to tell"}, "in_rev-vdW-DF2": {"move_off_the_site_Å": 1.61, "height_over_the_clean_face's_outermost_atoms_Å": -5.17, "nearest_neighbours_Å": {"Cu": [1.9, 1.9, 1.9, 1.9, 2.01]}, "bader_charge_e": -1.02, "largest_move_of_a_film_atom_Å": 0.11, "it_and_its_neighbours_Å": "N 0.00 0.00 -5.17; Cu -1.34 1.34 -5.30; Cu -1.34 -1.34 -5.30; Cu 1.34 -1.34 -5.30; Cu 1.34 1.34 -5.30; Cu 0.00 0.00 -7.18"}}, {"site_under_the_outermost_atoms_Å": 5.4, "the_guest_lies": "beside or over the vacancy, rather than in it", "formation_energy_eV": {"rev-vdW-DF2": 3.47, "RPBE": 3.77, "BEEF-vdW": 3.57, "r²SCAN+rVV10": 3.71, "range": "0.30 eV, 8% of their mean size", "signs": "agree"}, "in_rev-vdW-DF2": {"move_off_the_site_Å": 1.72, "height_over_the_clean_face's_outermost_atoms_Å": -3.64, "nearest_neighbours_Å": {"Cu": [1.9, 1.9, 1.9, 1.9, 1.99]}, "bader_charge_e": -1.03, "largest_move_of_a_film_atom_Å": 0.1, "it_and_its_neighbours_Å": "N 0.00 0.00 -3.64; Cu -1.34 -1.34 -3.56; Cu 1.34 -1.34 -3.56; Cu -1.34 1.34 -3.56; Cu 1.34 1.34 -3.56; Cu 0.00 0.00 -1.65"}}], "run_times": ["rev-vdW-DF2 single points on a crystal at several volumes in VASP (1 atoms): 406 s on 16 vCPUs (AMD EPYC).", "RPBE single points on a crystal at several volumes in VASP (1 atoms): 24 s on 16 vCPUs (AMD EPYC).", "BEEF-vdW single points on a crystal at several volumes in VASP (1 atoms): 333 s on 16 vCPUs (AMD EPYC).", "r²SCAN+rVV10 single points on a crystal at several volumes in VASP (1 atoms): 81 s on 16 vCPUs (AMD EPYC).", "a search with the learned potential PET-MAD, 5 runs (63 atoms): 60 to 94 s each on 16 vCPUs (AMD EPYC, Intel Xeon).", "rev-vdW-DF2 relaxation of a slab in VASP, with the learned potential PET-MAD choosing the steps, 8 runs (63 atoms): 699 to 1,018 s each on 16 vCPUs (AMD EPYC, Intel Xeon).", "rev-vdW-DF2 single point on a slab in VASP, with Bader's charges by critic2, 7 runs (63 atoms): 1,302 to 1,996 s each on 16 vCPUs (AMD EPYC).", "RPBE, BEEF-vdW and r²SCAN+rVV10 single points on a slab in VASP, 5 runs (63 atoms): 3,832 to 10,329 s each on 16 vCPUs (AMD EPYC, Intel Xeon).", "rev-vdW-DF2 test for spin in VASP, 5 runs (63 atoms): 1,119 to 1,705 s each on 16 vCPUs (AMD EPYC, Intel Xeon).", "rev-vdW-DF2 relaxation of a molecule, and its single points in four functionals, in VASP, 2 runs (2 to 4 atoms): 132 to 197 s each on 16 vCPUs (AMD EPYC, Intel Xeon)."]}